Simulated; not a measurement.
{"formula": "LiBa2AlSi2", "space_group": "Ibam", "property": "band gap", "method": {"name": "HSE06, without phonons or spin–orbit coupling", "program": "dft", "known_error": "In our tests HSE06 closed several narrow gaps, of up to 0.3 eV, and an optical one of 0.75 eV. A zero can also be false where the real crystal has a lower symmetry."}, "structure": {"cell": {"a": 6.514, "b": 15.207, "c": 6.445}, "sites": [["Li", "4a", 0, 0, 0.25], ["Ba", "8j", 0.2391, 0.1616, 0], ["Al", "4b", 0.5, 0, 0.25], ["Si", "8j", 0.2288, 0.4062, 0]], "relaxed_in": "r²SCAN", "starting_structure": "a calculated one from the Alexandria database"}, "values": {"band_gap_eV": 0.0}, "ground_state": {"method": "r²SCAN", "program": "dft", "energy_above_hull_meV_per_atom": 0, "band_gap_eV": 0.0, "magnetic_order": "none"}, "notes_on_the_results": {"notes": ["The valence and conduction bands overlap, by at least 0.23 eV."]}, "run_times": {"this_property": ["HSE06 single point with band energies (12 atoms, 48 k-points, bands at 8 k-points): 22 s on 16 vCPUs (Intel Xeon)."]}}